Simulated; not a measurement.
{"formula": "Ag2InSnSe4", "space_group": "Pmn2_1", "property": "electric field gradients and quadrupole couplings", "method": {"name": "r²SCAN+rVV10", "program": "dft", "known_error": "In our tests on 74 crystals, 83 quadrupole couplings of various elements lay typically 10% from the measured ones, and within 25% four times in five, though small ones can be far off."}, "notes": ["The gradients are for atoms at rest. Vzz is the tensor's principal value of largest size. A coupling is the size of eQVzz/h, for the isotope's tabulated quadrupole moment Q (Stone, IAEA, INDC(NDS)-0833, 2021). A site's number counts its element's sites in the structure's order.", "Spin–orbit coupling is left out, which can move the gradients at and beside In and Sn. In our tests it moved some heavy elements' by next to nothing, and Bi's in Bi₂Se₃ by over half."], "caution": "Some of these results are doubtful; see the notes after them.", "structure": {"cell": {"a": 9.107, "b": 7.207, "c": 6.85}, "sites": [["Ag", "4b", 0.2514, 0.1882, 0], ["In", "2a", 0, 0.6612, 0.0039], ["Sn", "2a", 0, 0.3101, 0.5178], ["Se", "2a", 0, 0.3208, 0.1295], ["Se", "2a", 0, 0.663, 0.6203], ["Se", "4b", 0.236, 0.8326, 0.1157]], "relaxed_in": "r²SCAN+rVV10", "starting_structure": "a calculated one from the Alexandria database"}, "values": {"sites": {"Ag": {"Vzz_1e21_V_per_m2": 2.41, "asymmetry": 0.54}, "In": {"Vzz_1e21_V_per_m2": -1.67, "asymmetry": 0.93, "Vzz_axis": "at 27° to its shortest bond (to Se)", "isotope": "115In", "quadrupole_coupling_size_MHz": 31.1, "highest_NQR_line_MHz": 4.8}, "Sn": {"Vzz_1e21_V_per_m2": 2.2, "asymmetry": 0.04}, "Se1": {"Vzz_1e21_V_per_m2": 16.2, "asymmetry": 0.8}, "Se2": {"Vzz_1e21_V_per_m2": -15.5, "asymmetry": 0.77}, "Se3": {"Vzz_1e21_V_per_m2": 24.5, "asymmetry": 0.45}}}, "ground_state": {"method": "r²SCAN+rVV10", "program": "dft", "energy_above_hull_meV_per_atom": 89, "magnetic_order": "none"}, "notes_on_the_results": {"notes": ["At In, a coarser mesh of k-points changes the gradient by 6%.", "By Löwdin's projections, In's p orbital along the axis of Vzz holds 0.54 electrons, and the two across it 0.53 each on average. These counts move charge from anions to cations, so they compare only between sites with like neighbours, and to about 0.03 electron. In our tests an imbalance of under 0.2 electron followed the gradient poorly.", "At Ag, Sn, Se1, Se2 and Se3, a coarser mesh of k-points may change the gradient by up to a quarter, or by 0.04 × 10²¹ V/m² where it is small.", "Where the asymmetry is near 1, Vzz's sign and axis say little."]}, "run_times": {"this_property": ["r²SCAN+rVV10 single point with electric field gradients, 2 runs (16 atoms): 37 s (200 k-points) and 59 s (420 k-points) on 16 vCPUs (AMD EPYC).", "r²SCAN+rVV10 single point (16 atoms, 200 k-points): 57 s on 16 vCPUs (Intel Xeon).", "Together these used 41 vCPU-minutes."]}}